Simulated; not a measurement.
{"formula": "MnCr2S4", "space_group": "C2/m", "property": "magnetic ordering temperature, exchange couplings and magnons", "method": {"name": "r²SCAN linear response, with a classical Monte Carlo", "program": "The DFT code and UppASD 6.0.2"}, "notes": ["These values belong to the calculated collinear order, which may well not be the real one, and another order would have others.", "The spins are turned slightly, with all the electrons free to relax, and the energy is mapped on E = −Σ J e·e over pairs of unit vectors, so a positive J favours parallel spins.", "The model leaves out anisotropy, which can hold a collinear order against a small gain.", "The Curie–Weiss temperature is much rougher than an ordering temperature, and can have the wrong sign where couplings compete.", "A coupling's neighbours are the number of such pairs that an atom of its first site has, on average.", "The remaining notes are on the crystal's structure and ground state.", "A real form can lie above another if it is made at high pressure or temperature. DFT can also misrank two forms, as r²SCAN puts rutile above anatase, and hcp Co above bcc.", "r²SCAN can choose the wrong magnetic order, or give one to a crystal that really has none."], "caution": "Some of these results are doubtful; see the notes after them.", "values": {"neel_temperature_K": null, "mean_field_temperature_K": null, "curie_weiss_temperature_K": -238, "model_keeps_the_order": false, "magnon_bandwidth_meV": null, "mean_spins_with_what_they_induce_μB": {"Mn": 4.7, "Cr": 2.84}, "chief_couplings": [{"pair": "Mn–Cr", "distance_Å": 3.0, "neighbours": 2, "spins": "opposed", "J_meV": -18.4}, {"pair": "Mn–Cr", "distance_Å": 4.52, "neighbours": 4, "spins": "opposed", "J_meV": -2.5}, {"pair": "Cr–Cr", "distance_Å": 3.3, "neighbours": 2, "spins": "opposed", "J_meV": -14.0}, {"pair": "Cr–Cr", "distance_Å": 3.5, "neighbours": 2, "spins": "parallel", "J_meV": 4.0}, {"pair": "Cr–Cr", "distance_Å": 3.63, "neighbours": 2, "spins": "parallel", "J_meV": 6.1}, {"pair": "Mn–Mn", "distance_Å": 3.5, "neighbours": 2, "spins": "parallel", "J_meV": -11.7}]}, "measured": ["Measured: Curie-Weiss temperature -325 K (monoclinic NiAs-defect high-pressure form, Curie-Weiss fit above 150 K)."], "structure": {"cell": {"a": 13.149, "b": 3.504, "c": 5.971, "beta": 117.55}, "sites": [["Mn", "2a", 0, 0, 0], ["Cr", "4i", 0.2571, 0, 0.2411], ["S", "4i", 0.1299, 0, 0.7982], ["S", "4i", 0.3597, 0, 0.6995]], "relaxed_in": "r²SCAN", "starting_structure": "a calculated one from the Materials Project"}, "ground_state": {"method": "r²SCAN", "program": "dft", "energy_above_hull_meV_per_atom": 32, "magnetic_order": "antiferromagnetic"}, "notes_on_the_results": {"notes": ["In this calculation it is an insulator.", "All of one atom's couplings add up to: Mn +16.3, Cr +67.4 meV. In such a sum each counts as positive where it favours this order. The model fades them out between 7 and 14 Å, and each sum is of the faded ones, though the chief couplings are given whole. In the model, parallel spins lie 53 meV per spin above this order, with the structure held.", "Cooled in UppASD, the model ends in a spiral or canted state, 1.5 meV per spin below this order. That gain is 5.7% of the cooled state's energy. In that state the Mn–Cr pairs at 3.00 Å that are opposed in this order have a mean cosine of −0.79, and the Mn–Mn pairs at 3.50 Å that are parallel in this order have a mean cosine of −0.31.", "In a classical Monte Carlo (UppASD) the cooled state orders at 125 K, against 224 K in mean field. Since that state isn't the collinear order that was calculated, neither of its temperatures is given as a value. Couplings from small turns may not hold so far from the calculated order, so they suggest only that turning some spins would lower it.", "The response is on a k-mesh of 135 points, with a smearing of 0.05 eV.", "With the same couplings, quantum spins that all had one S would have mean-field and Curie–Weiss temperatures (S + 1)/S times as large as these classical ones. But the model's moments differ in size, and if the real spins do too, no such factor holds.", "For Cr, Mn, Fe and Ni, r²SCAN's couplings are usually too strong (judging by Alaei et al., arXiv:2504.15764). Classical spins order too low, which partly hides that in the temperature.", "The remaining notes are on the crystal's structure and ground state.", "The crystal lies 32 meV per atom above another structure of this formula, a measured one (COD 9012044) in space group Fd-3m.", "Without a U, the gap in r²SCAN of a compound with moments on an open d shell can be several times too narrow."]}, "run_times": {"this_property": ["r²SCAN single point (14 atoms, 80 k-points, spin-polarised, light settings): 11 s on 4 vCPUs (AMD EPYC).", "r²SCAN single point with exchange couplings (14 atoms, 135 k-points, spin-polarised): 6.4 min on 16 vCPUs (Intel Xeon).", "UppASD, classical Heisenberg Monte Carlo temperature scan with the model's ground state (6 spins and 884 couplings per cell, supercells of some thousands of spins): 3.8 min on 2 vCPUs (AMD EPYC).", "Together these used 1.8 vCPU-hours."]}}